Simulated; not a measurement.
{"formula": "Ni2Te3", "space_group": "R-3m", "property": "plasma frequency and Fermi velocity", "method": {"name": "r²SCAN+rVV10", "program": "The DFT code and BoltzTraP2 26.3.1", "known_error": "In our tests on 28 metals, its plasma frequencies missed the measured ones by 13% in the median and were mostly too high, most of all in the magnets Fe and FeSn, at 1.7 and 2.6 times the measured."}, "notes": ["BoltzTraP2 interpolated the bands from 786 irreducible k-points. The sums over the Fermi surface are at 300 K, without spin–orbit coupling. The plasma frequency is Drude's, unscreened. All electrons are taken to have one mean free path λ, which isn't calculated. Correlations that make electrons heavier are left out."], "structure": {"cell": {"a": 3.834, "c": 50.464}, "sites": [["Ni", "6c", 0, 0, 0.0526], ["Ni", "6c", 0, 0, 0.156], ["Te", "6c", 0, 0, 0.2548], ["Te", "6c", 0, 0, 0.3603], ["Te", "6c", 0, 0, 0.4667]], "relaxed_in": "r²SCAN+rVV10", "starting_structure": "a calculated one, made by putting other elements into a structure from the Materials Project or the Crystallography Open Database and relaxing it with the learned potential PET-OMat"}, "values": {"plasma_frequency_eV": 4.0, "rms_fermi_velocity_1e5_m_per_s": 5.17, "resistivity_times_mean_free_path_1e-16_ohm_m2": 17.0, "lowest_plasma_frequency_eV": 2.87, "highest_plasma_frequency_eV": 4.46, "resistivity_times_mean_free_path_along_best_axis_1e-16_ohm_m2": 14.0, "resistivity_times_mean_free_path_along_worst_axis_1e-16_ohm_m2": 29.6}, "ground_state": {"method": "r²SCAN+rVV10", "program": "dft", "energy_above_hull_meV_per_atom": 31, "magnetic_order": "none"}, "notes_on_the_results": {"notes": ["The plasma frequency is 4.46 eV in the ab plane and 2.87 along c, with a root mean square of 4.00. On their own k-mesh, these sums have 0.49 states per eV and atom at the Fermi level.", "The resistivity times λ is 14.0 × 10⁻¹⁶ Ω m² in the ab plane and 29.6 along c, with a harmonic mean of 17.0."]}, "run_times": {"this_property": ["r²SCAN+rVV10 single point with band energies (10 atoms, 200 k-points, bands at 40 k-points): 16 s on 4 vCPUs (AMD EPYC).", "r²SCAN+rVV10 single point with band energies, 6 runs (10 atoms, 200 k-points): from 8 s (bands at 132 k-points) to 28 s (bands at 786 k-points) on 16 vCPUs (AMD EPYC), summing to 2.0 min.", "BoltzTraP2, band interpolation and Boltzmann transport, 4 runs (10 atoms): from 4 s (13 bands, 280 irreducible k-points) to 7 s (13 bands, 786 irreducible k-points) on 4 vCPUs, summing to 22 s.", "Together these used 35 vCPU-minutes."]}}